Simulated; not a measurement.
{"material": "Pd₂Si on β-Ga₂O₃(100)", "family": "contacts to zinc oxide and gallium oxide", "design": {"semiconductor": "beta-Ga2O3", "face": "(100)", "contact": "Pd2Si"}, "name": "Pd₂Si on β-Ga₂O₃(100)", "semiconductor": "beta-Ga2O3", "semiconductor_face": "(100)", "contact": "Pd2Si", "contact_structure": "Fe₂P type", "contact_space_group": "P-62m", "spin": "none, so any magnetic order is left out", "terminating_element": null, "segregated_element": null, "method": "Periodic cells of alternating semiconductor and contact, each with two interfaces and its own orientation of the contact, which takes the strain. The learned potential PET-MAD chose each cell's endings and arrangement. The DFT code then relaxed all but the semiconductor's middle in r²SCAN (PAW, 480 eV). A barrier joins r²SCAN's Fermi level to the bulk's HSE06 band edges through the electrostatic potential in that middle. It and the interface energy are means of the cell's two interfaces. The interface energy is against the bulk semiconductor and the strained contact, whose strain energy is the learned potential's, at the chemical potentials given, which are in the middle of any range that is left free, and against the pure element for any added atoms. That with no reservoir has each cell at the potentials that favour it least, of those that the two crystals allow. A relaxation has settled once its forces are under 0.12 eV/Å and the next step promises under 0.03 eV, or once they are under 0.35 eV/Å and two steps have gained under 0.03 eV.", "check_against_measurements": {"summary": "This method failed its comparison with measurements on such contacts. Against published electron barriers of 28 contacts on ZnO and β-Ga₂O₃, it was 0.57 eV off (root mean square), and 0.28 eV too low on average. The difference between two contacts was 0.75 eV off, which is worse than the 0.25 eV of predicting none, as it makes barriers vary with the metal far more than measured ones do. Compounds and interface energies are unchecked. That comparison came before the search was made to favour stoichiometric faces, and a rerun of most of its cases was still worse than predicting none. The calculated gaps of ZnO and β-Ga₂O₃ are only 2.50 and 4.19 eV, against a measured 3.35 (as quoted in Allen's thesis, University of Canterbury, 2008) and 4.88 (as quoted by Mock et al., Physical Review B 96, 245205, 2017), so hole barriers are probably too low. So these values are this method's, and aren't known to be a real contact's.", "properties": {}}, "notes": ["every interface is clean and at 0 K; the search lets the outer 3 to 4 Å of each crystal mix, which for a reactive metal can take up most or all of the contact, as that may be only 11 Å thick", "the search is short and can miss the lowest arrangement, and the barriers have no image lowering or band bending", "the k-mesh is shifted to leave out the zone's centre, so states at a band's very edge aren't sampled; a negative barrier means that the Fermi level lies in the band, and its size is rough", "in choosing the cells, any more or less O than a stoichiometric face has was priced at whichever end of the semiconductor's range of chemical potentials favours it least"], "caution": "Some of these results are doubtful; see the notes after them.", "electron_barrier_eV": 0.6, "hole_barrier_eV": 3.58, "hse06_band_gap_eV": 4.19, "interface_energy_J_per_m2": 1.85, "interface_energy_with_no_reservoir_J_per_m2": 2.03, "values_are": "means over the cells", "cells_without_a_result": 0, "barrier_standard_error_eV": 0.46, "barrier_standard_error_is": "from the difference between a cell's two interfaces", "chemical_potentials_against_the_elements_eV": {"Ga": -2.61, "O": -1.74, "Pd": -0.52, "Si": -1.04}, "cells": [{"contact_face": "(0001)", "contact_strains_percent": [3.6, -6.1], "area_angstrom2": 35.3, "formula": "Ga34O51Pd24Si12", "electron_barrier_eV": 0.81, "hole_barrier_eV": 3.38, "interface_energy_J_per_m2": 1.78, "rough_electron_barriers_at_the_semiconductors_upper_and_lower_faces_from_the_field_in_its_middle_eV": [-0.12, 1.74], "k_mesh": [6, 6, 1], "largest_force_eV_per_angstrom": 0.102, "relaxation_settled": true, "thickest_mixed_layer_angstrom": 0.0, "contact_atoms": 36, "contact_atoms_over_3.6_angstrom_from_the_semiconductors": 28, "structure_from_the_learned_potential": {"lattice_angstrom": [[-6.077, 0.0, 0.0], [-3.038, -5.808, 0.0], [-2.049, -0.149, 41.66]], "species": ["Pd", "Pd", "Si", "Pd", "Si", "Pd", "Pd", "Pd", "Si", "O", "Ga", "Ga", "O", "O", "O", "O", "O", "O", "Ga", "Ga", "Ga", "Ga", "O", "O", "O", "O", "Ga", "Ga", "Ga", "Ga", "O", "O", "O", "O", "O", "O", "O", "O", "Ga", "Ga", "Ga", "Ga", "O", "O", "O", "O", "Ga", "Ga", "Ga", "Ga", "O", "O", "O", "O", "O", "O", "O", "O", "Ga", "Ga", "Ga", "Ga", "O", "O", "O", "O", "Ga", "Ga", "Ga", "Ga", "O", "O", "O", "O", "O", "O", "O", "O", "Ga", "Ga", "Ga", "Ga", "O", "O", "O", "O", "Ga", "Ga", "Ga", "O", "Ga", "O", "O", "O", "Si", "Pd", "Pd", "Pd", "Si", "Pd", "Pd", "Si", "Pd", "Si", "Pd", "Pd", "Pd", "Pd", "Pd", "Pd", "Si", "Si", "Si", "Pd", "Pd", "Pd", "Pd", "Pd", "Pd", "Si", "Si"], "cartesian_positions_angstrom": [[-3.177, -0.439, -17.675], [-6.629, -2.802, -17.673], [-4.188, -2.723, -17.636], [-2.803, -5.042, -17.661], [-1.217, -0.807, -16.292], [-4.966, -4.37, -16.01], [-2.586, -2.726, -15.879], [-5.084, -1.417, -15.788], [-7.28, -4.797, -15.831], [-7.603, -5.245, -14.284], [-4.568, -3.198, -13.862], [-7.596, -4.004, -12.936], [-3.037, -2.975, -12.896], [-6.079, -2.976, -12.864], [-7.605, -4.272, -11.082], [-4.555, -1.522, -10.95], [-4.554, -4.141, -10.909], [-1.521, -1.618, -10.877], [-6.013, -2.782, -10.83], [-3.1, -2.785, -10.825], [-4.556, -5.761, -10.031], [-7.595, -5.788, -9.967], [-3.042, -5.739, -8.972], [-6.071, -5.736, -8.973], [-6.081, -2.913, -8.889], [-3.033, -2.913, -8.885], [-4.558, -2.893, -7.853], [-1.518, -2.87, -7.847], [-6.077, -0.065, -7.036], [-3.039, -0.065, -7.036], [-4.557, -1.276, -6.976], [-1.519, -1.27, -6.956], [-7.596, -4.462, -6.868], [-4.558, -4.467, -6.863], [-3.035, -5.653, -5.042], [-6.078, -5.653, -5.042], [-3.038, -3.038, -4.931], [-6.076, -3.038, -4.931], [-7.596, -4.247, -4.864], [-4.557, -4.247, -4.864], [-6.076, -1.428, -4.054], [-3.038, -1.428, -4.054], [-4.557, -1.385, -3.02], [-1.519, -1.385, -3.02], [-7.596, -4.382, -2.931], [-4.557, -4.382, -2.931], [-6.076, -4.339, -1.897], [-3.038, -4.339, -1.897], [-4.557, -1.52, -1.087], [-1.519, -1.52, -1.087], [-3.038, -2.729, -1.02], [-6.076, -2.729, -1.02], [-3.038, -0.118, -0.913], [-6.076, -0.118, -0.913], [-4.557, -1.303, 0.913], [-1.519, -1.303, 0.913], [-7.596, -4.5, 1.02], [-4.557, -4.5, 1.02], [-6.076, -5.709, 1.087], [-3.038, -5.709, 1.087], [-4.557, -2.89, 1.897], [-1.519, -2.89, 1.897], [-3.038, -2.847, 2.931], [-6.076, -2.847, 2.931], [-3.038, -0.036, 3.02], [-6.076, -0.036, 3.02], [-4.557, -5.802, 4.054], [-7.596, -5.802, 4.054], [-3.038, -2.982, 4.864], [-6.076, -2.982, 4.864], [-7.596, -4.192, 4.931], [-4.557, -4.192, 4.931], [-1.516, -1.568, 5.08], [-4.56, -1.57, 5.078], [-6.079, -2.761, 6.911], [-3.036, -2.764, 6.909], [-3.04, -0.156, 7.028], [-6.077, -0.154, 7.066], [-4.557, -1.362, 7.034], [-1.522, -1.361, 7.038], [-6.078, -4.348, 7.864], [-3.035, -4.331, 7.889], [-4.57, -4.309, 8.943], [-7.581, -4.301, 8.954], [-4.544, -1.507, 9.004], [-1.534, -1.506, 9.016], [-6.074, -1.444, 9.972], [-3.044, -1.452, 10.05], [-4.513, -4.409, 10.85], [-3.035, -5.698, 10.945], [-7.64, -4.441, 10.866], [-6.091, -5.627, 10.955], [-3.056, -3.066, 10.97], [-6.035, -2.941, 11.153], [-6.155, -2.896, 12.971], [-2.412, -3.418, 13.155], [-5.017, -0.564, 13.297], [-5.085, -5.092, 13.318], [-3.301, -0.926, 14.94], [-4.618, -2.892, 14.872], [-1.04, -1.494, 14.794], [-3.271, -4.962, 14.9], [-7.069, -4.449, 15.188], [-6.247, -2.855, 16.762], [-4.886, -5.224, 16.739], [-2.616, -2.688, 16.779], [-5.11, -0.705, 16.77], [-4.663, -2.952, 18.588], [-0.993, -1.432, 18.688], [-7.06, -4.467, 18.438], [-3.287, -0.962, 18.548], [-3.274, -4.933, 18.605], [-6.263, -3.013, 20.38], [-5.091, -5.222, 20.377], [-2.578, -3.153, 20.375], [-4.957, -0.638, 20.386], [-4.663, -2.903, 22.179], [-1.023, -1.447, 22.098], [-7.023, -4.471, 22.299], [-3.289, -0.952, 22.287], [-3.266, -4.913, 22.089]]}, "structure_relaxed_in_r2scan": {"lattice_angstrom": [[-6.077, 0.0, 0.0], [-3.038, -5.808, 0.0], [-1.97, -0.239, 41.693]], "species": ["Pd", "Pd", "Si", "Pd", "Si", "Pd", "Pd", "Pd", "Si", "O", "Ga", "Ga", "O", "O", "O", "O", "O", "O", "Ga", "Ga", "Ga", "Ga", "O", "O", "O", "O", "Ga", "Ga", "Ga", "Ga", "O", "O", "O", "O", "O", "O", "O", "O", "Ga", "Ga", "Ga", "Ga", "O", "O", "O", "O", "Ga", "Ga", "Ga", "Ga", "O", "O", "O", "O", "O", "O", "O", "O", "Ga", "Ga", "Ga", "Ga", "O", "O", "O", "O", "Ga", "Ga", "Ga", "Ga", "O", "O", "O", "O", "O", "O", "O", "O", "Ga", "Ga", "Ga", "Ga", "O", "O", "O", "O", "Ga", "Ga", "Ga", "O", "Ga", "O", "O", "O", "Si", "Pd", "Pd", "Pd", "Si", "Pd", "Pd", "Si", "Pd", "Si", "Pd", "Pd", "Pd", "Pd", "Pd", "Pd", "Si", "Si", "Si", "Pd", "Pd", "Pd", "Pd", "Pd", "Pd", "Si", "Si"], "cartesian_positions_angstrom": [[-3.179, -0.365, -17.662], [-6.641, -2.604, -17.713], [-4.212, -2.632, -17.665], [-2.84, -4.977, -17.686], [-1.233, -0.708, -16.274], [-4.998, -4.265, -16.05], [-2.588, -2.659, -15.915], [-5.1, -1.348, -15.758], [-7.32, -4.694, -15.889], [-7.588, -5.211, -14.345], [-4.557, -3.157, -13.87], [-7.589, -4.016, -12.945], [-3.042, -3.008, -12.858], [-6.062, -3.01, -12.836], [-7.599, -4.3, -11.082], [-4.55, -1.549, -10.934], [-4.55, -4.164, -10.868], [-1.515, -1.64, -10.855], [-6.008, -2.812, -10.827], [-3.094, -2.814, -10.824], [-4.553, -5.789, -10.014], [-7.592, -5.809, -9.968], [-3.034, -5.759, -8.956], [-6.074, -5.756, -8.957], [-6.08, -2.923, -8.878], [-3.028, -2.922, -8.876], [-4.554, -2.897, -7.854], [-1.515, -2.874, -7.844], [-6.072, -0.072, -7.029], [-3.037, -0.072, -7.03], [-4.554, -1.286, -6.958], [-1.516, -1.276, -6.941], [-7.593, -4.47, -6.858], [-4.555, -4.475, -6.855], [-3.036, -5.648, -5.024], [-6.077, -5.648, -5.024], [-3.038, -3.038, -4.931], [-6.076, -3.038, -4.931], [-7.596, -4.247, -4.864], [-4.557, -4.247, -4.864], [-6.076, -1.428, -4.054], [-3.038, -1.428, -4.054], [-4.557, -1.385, -3.02], [-1.519, -1.385, -3.02], [-7.596, -4.382, -2.931], [-4.557, -4.382, -2.931], [-6.076, -4.339, -1.897], [-3.038, -4.339, -1.897], [-4.557, -1.52, -1.087], [-1.519, -1.52, -1.087], [-3.038, -2.729, -1.02], [-6.076, -2.729, -1.02], [-3.038, -0.118, -0.913], [-6.076, -0.118, -0.913], [-4.557, -1.303, 0.913], [-1.519, -1.303, 0.913], [-7.596, -4.5, 1.02], [-4.557, -4.5, 1.02], [-6.076, -5.709, 1.087], [-3.038, -5.709, 1.087], [-4.557, -2.89, 1.897], [-1.519, -2.89, 1.897], [-3.038, -2.847, 2.931], [-6.076, -2.847, 2.931], [-3.038, -0.036, 3.02], [-6.076, -0.036, 3.02], [-4.557, -5.802, 4.054], [-7.596, -5.802, 4.054], [-3.038, -2.982, 4.864], [-6.076, -2.982, 4.864], [-7.596, -4.192, 4.931], [-4.557, -4.192, 4.931], [-1.522, -1.574, 5.054], [-4.564, -1.575, 5.054], [-6.09, -2.763, 6.878], [-3.046, -2.764, 6.878], [-3.053, -0.151, 6.99], [-6.089, -0.143, 7.016], [-4.57, -1.358, 7.03], [-1.532, -1.356, 7.03], [-6.099, -4.35, 7.858], [-3.046, -4.332, 7.884], [-4.586, -4.303, 8.906], [-7.598, -4.305, 8.934], [-4.571, -1.497, 8.97], [-1.543, -1.507, 8.975], [-6.095, -1.448, 9.964], [-3.059, -1.454, 10.014], [-4.537, -4.398, 10.829], [-3.076, -5.686, 10.894], [-7.665, -4.455, 10.88], [-6.099, -5.622, 10.89], [-3.084, -3.064, 10.92], [-6.043, -2.93, 11.147], [-6.126, -2.894, 12.983], [-2.383, -3.455, 13.144], [-4.96, -0.591, 13.32], [-5.078, -5.091, 13.309], [-3.259, -0.935, 14.942], [-4.565, -2.917, 14.893], [-1.004, -1.488, 14.804], [-3.243, -4.992, 14.868], [-7.037, -4.448, 15.188], [-6.198, -2.86, 16.76], [-4.828, -5.187, 16.76], [-2.561, -2.667, 16.803], [-5.049, -0.716, 16.778], [-4.607, -2.934, 18.611], [-0.949, -1.415, 18.699], [-7.008, -4.465, 18.463], [-3.239, -0.94, 18.521], [-3.225, -4.922, 18.6], [-6.221, -3.011, 20.388], [-5.018, -5.198, 20.393], [-2.524, -3.179, 20.402], [-4.918, -0.645, 20.386], [-4.614, -2.905, 22.192], [-0.96, -1.439, 22.103], [-6.983, -4.48, 22.322], [-3.238, -0.953, 22.219], [-3.221, -4.921, 22.082]]}}, {"contact_face": "(10-10)", "contact_strains_percent": [6.4, -2.4], "area_angstrom2": 70.6, "formula": "Ga64O96Pd48Si21", "electron_barrier_eV": 0.39, "hole_barrier_eV": 3.79, "interface_energy_J_per_m2": 1.92, "k_mesh": [4, 4, 1], "largest_force_eV_per_angstrom": 0.114, "relaxation_settled": true, "thickest_mixed_layer_angstrom": 0.0, "contact_atoms": 69, "contact_atoms_over_3.6_angstrom_from_the_semiconductors": 59, "structure_from_the_learned_potential": {"lattice_angstrom": [[3.038, 5.808, 0.0], [-9.115, 5.808, 0.0], [1.567, -3.606, 39.812]], "species": ["Si", "Si", "Si", "Pd", "Pd", "Pd", "Pd", "Pd", "Pd", "Si", "Si", "Pd", "Pd", "Si", "Pd", "Pd", "Pd", "Pd", "O", "O", "O", "O", "O", "O", "O", "O", "Ga", "Ga", "Ga", "Ga", "Ga", "Ga", "Ga", "Ga", "O", "O", "O", "O", "O", "O", "O", "O", "Ga", "Ga", "Ga", "Ga", "Ga", "Ga", "Ga", "Ga", "O", "O", "O", "O", "O", "O", "O", "O", "O", "O", "O", "O", "O", "O", "O", "O", "Ga", "Ga", "Ga", "Ga", "Ga", "Ga", "Ga", "Ga", "O", "O", "O", "O", "O", "O", "O", "O", "Ga", "Ga", "Ga", "Ga", "Ga", "Ga", "Ga", "Ga", "O", "O", "O", "O", "O", "O", "O", "O", "O", "O", "O", "O", "O", "O", "O", "O", "Ga", "Ga", "Ga", "Ga", "Ga", "Ga", "Ga", "Ga", "O", "O", "O", "O", "O", "O", "O", "O", "Ga", "Ga", "Ga", "Ga", "Ga", "Ga", "Ga", "Ga", "O", "O", "O", "O", "O", "O", "O", "O", "O", "O", "O", "O", "O", "O", "O", "O", "Ga", "Ga", "Ga", "Ga", "Ga", "Ga", "Ga", "Ga", "O", "O", "O", "O", "O", "O", "O", "O", "Ga", "Ga", "Ga", "Ga", "Ga", "Ga", "Ga", "Ga", "O", "O", "O", "O", "O", "O", "O", "O", "Pd", "Pd", "Pd", "Pd", "Pd", "Si", "Pd", "Si", "Si", "Pd", "Pd", "Pd", "Pd", "Pd", "Pd", "Si", "Si", "Si", "Pd", "Pd", "Pd", "Pd", "Pd", "Pd", "Si", "Si", "Si", "Pd", "Pd", "Pd", "Pd", "Pd", "Pd", "Si", "Si", "Si", "Pd", "Pd", "Pd", "Pd", "Pd", "Pd", "Si", "Si", "Si", "Pd", "Pd", "Pd", "Pd", "Pd", "Pd"], "cartesian_positions_angstrom": [[-2.113, 4.272, -16.216], [0.838, 2.407, -16.206], [-5.187, 6.196, -16.195], [-3.966, 8.335, -15.921], [2.087, 4.52, -15.89], [-0.942, 6.434, -15.883], [-6.406, 7.724, -14.822], [-3.34, 5.744, -14.79], [-0.299, 3.911, -14.707], [-5.132, 9.984, -14.425], [-2.078, 8.142, -14.422], [0.186, 0.902, -14.399], [-2.783, 2.795, -14.384], [0.922, 6.17, -14.355], [-5.87, 4.706, -14.35], [-4.081, 8.113, -13.184], [-7.062, 10.172, -13.15], [-1.074, 6.442, -13.097], [-4.58, 7.449, -11.036], [-1.52, 1.685, -11.018], [-1.501, 4.218, -11.018], [-7.614, 7.507, -11.006], [-1.481, 7.429, -11.016], [-4.525, 4.187, -11.011], [1.493, 4.239, -10.973], [-4.581, 10.016, -10.933], [-3.019, 8.788, -10.796], [-6.085, 8.734, -10.727], [-3.014, 2.944, -10.748], [-0.021, 2.923, -10.728], [-4.554, 5.814, -10.088], [-7.603, 5.871, -10.071], [1.513, 5.894, -10.054], [-1.513, 5.814, -10.032], [-6.069, 5.872, -9.055], [-3.047, 5.858, -9.04], [-0.006, 0.076, -9.031], [0.006, 5.864, -9.013], [-3.026, 8.695, -8.9], [-6.085, 8.71, -8.851], [-3.029, 2.909, -8.862], [-0.005, 2.924, -8.846], [-4.542, 8.746, -7.84], [-4.559, 2.937, -7.829], [1.516, 2.943, -7.799], [-1.523, 2.942, -7.796], [-6.074, 5.766, -7.062], [-6.072, 11.565, -7.05], [-3.045, 5.765, -7.05], [0.0, 5.762, -7.039], [-4.548, 10.367, -7.015], [-4.562, 4.559, -7.006], [-1.524, 4.567, -6.986], [1.523, 4.562, -6.977], [-4.552, 7.154, -6.898], [-1.521, 7.153, -6.894], [-7.595, 7.147, -6.89], [-1.519, 1.341, -6.884], [-3.041, 5.963, -5.064], [-0.002, 5.965, -5.059], [-6.073, 5.962, -5.069], [0.005, 0.154, -5.064], [-3.038, 8.578, -4.931], [-3.038, 2.77, -4.931], [-6.076, 8.578, -4.931], [0.0, 2.77, -4.931], [-1.519, 7.369, -4.864], [-1.519, 1.561, -4.864], [-4.557, 7.369, -4.864], [-7.596, 7.369, -4.864], [-3.038, 4.38, -4.054], [0.0, 4.38, -4.054], [-6.076, 4.38, -4.054], [-6.076, 10.188, -4.054], [-1.519, 4.423, -3.02], [1.519, 4.423, -3.02], [-4.557, 4.423, -3.02], [-4.557, 10.231, -3.02], [-1.519, 7.234, -2.931], [-1.519, 1.426, -2.931], [-4.557, 7.234, -2.931], [-7.596, 7.234, -2.931], [0.0, 7.276, -1.897], [0.0, 1.469, -1.897], [-3.038, 7.276, -1.897], [-6.076, 7.276, -1.897], [-1.519, 4.288, -1.087], [1.519, 4.288, -1.087], [-4.557, 4.288, -1.087], [-4.557, 10.096, -1.087], [0.0, 3.079, -1.02], [-6.076, 8.886, -1.02], [-3.038, 3.079, -1.02], [-3.038, 8.886, -1.02], [0.0, 5.69, -0.913], [-6.076, 11.498, -0.913], [-3.038, 5.69, -0.913], [-6.076, 5.69, -0.913], [-1.519, 4.504, 0.913], [1.519, 4.504, 0.913], [-4.557, 4.504, 0.913], [-4.557, 10.312, 0.913], [-1.519, 7.116, 1.02], [-1.519, 1.308, 1.02], [-4.557, 7.116, 1.02], [-7.596, 7.116, 1.02], [0.0, 5.907, 1.087], [0.0, 0.099, 1.087], [-3.038, 5.907, 1.087], [-6.076, 5.907, 1.087], [-1.519, 2.918, 1.897], [1.519, 2.918, 1.897], [-4.557, 2.918, 1.897], [-4.557, 8.726, 1.897], [0.0, 2.961, 2.931], [-6.076, 8.769, 2.931], [-3.038, 2.961, 2.931], [-3.038, 8.769, 2.931], [0.0, 5.772, 3.02], [-6.076, 11.58, 3.02], [-3.038, 5.772, 3.02], [-6.076, 5.772, 3.02], [1.519, 5.814, 4.054], [-7.596, 5.814, 4.054], [-1.519, 5.814, 4.054], [-4.557, 5.814, 4.054], [0.0, 2.826, 4.864], [-6.076, 8.634, 4.864], [-3.038, 2.826, 4.864], [-3.038, 8.634, 4.864], [-7.596, 7.424, 4.931], [-4.557, 7.424, 4.931], [-1.519, 1.616, 4.931], [-1.519, 7.424, 4.931], [1.523, 4.23, 5.064], [-4.555, 10.04, 5.068], [-1.521, 4.231, 5.06], [-4.56, 4.232, 5.064], [-3.042, 3.049, 6.886], [0.001, 3.046, 6.884], [-3.041, 8.848, 6.899], [-6.069, 8.848, 6.901], [-0.0, 5.633, 6.982], [-6.076, 11.435, 6.995], [-3.042, 5.635, 7.001], [-6.075, 5.636, 7.003], [-1.521, 4.437, 7.039], [-4.563, 4.435, 7.048], [1.519, 4.429, 7.051], [-4.556, 10.24, 7.059], [-0.003, 7.255, 7.798], [-0.003, 1.446, 7.803], [-3.038, 7.254, 7.831], [-6.059, 7.255, 7.836], [-1.525, 1.488, 8.847], [-1.508, 7.288, 8.865], [-7.601, 7.279, 8.849], [-4.545, 7.265, 8.9], [-1.513, 4.323, 9.014], [-4.567, 4.315, 9.035], [1.51, 4.339, 9.034], [-4.556, 10.135, 9.05], [-3.034, 4.322, 10.032], [-6.086, 10.17, 10.073], [-0.009, 4.392, 10.057], [-6.075, 4.305, 10.081], [-1.54, 1.435, 10.73], [-1.497, 7.266, 10.754], [-7.6, 7.241, 10.724], [-4.535, 7.299, 10.801], [-6.097, 8.52, 10.961], [-0.018, 0.201, 10.982], [-2.998, 5.943, 10.996], [-0.033, 2.74, 10.982], [-6.1, 5.949, 10.998], [-0.002, 6.003, 10.999], [-3.008, 8.506, 11.04], [-3.02, 2.738, 11.051], [-2.544, 4.755, 13.065], [0.596, 2.718, 13.14], [-5.553, 6.466, 13.162], [-4.29, 8.848, 14.321], [-1.219, 6.939, 14.344], [-0.549, 4.518, 14.343], [1.756, 5.059, 14.385], [-3.55, 6.46, 14.397], [-6.595, 8.325, 14.417], [-1.766, 2.26, 14.683], [-4.802, 4.088, 14.766], [-7.872, 6.069, 14.804], [-2.412, 4.773, 15.87], [0.618, 2.868, 15.876], [-5.432, 6.671, 15.9], [-6.655, 4.53, 16.172], [-3.587, 2.603, 16.191], [-0.631, 0.754, 16.184], [-5.968, 9.506, 16.58], [0.07, 5.661, 16.617], [-2.932, 7.598, 16.586], [-7.487, 6.715, 17.754], [-1.424, 2.792, 17.743], [-4.439, 4.735, 17.762], [-5.076, 7.513, 18.095], [0.991, 3.642, 18.09], [-2.059, 5.579, 18.094], [-3.92, 9.608, 18.44], [2.154, 5.729, 18.425], [-0.897, 7.67, 18.454], [-6.248, 9.052, 19.884], [-0.17, 5.179, 19.889], [-3.217, 7.123, 19.909], [-8.078, 5.51, 19.881], [-2.003, 1.627, 19.897], [-5.038, 3.582, 19.908], [-5.759, 6.072, 19.895], [0.321, 2.194, 19.896], [-2.708, 4.123, 19.902], [-3.926, 9.607, 21.358], [2.153, 5.719, 21.338], [-0.89, 7.674, 21.354], [-5.091, 7.518, 21.706], [0.977, 3.639, 21.705], [-2.042, 5.578, 21.696], [-7.498, 6.666, 22.049], [-1.404, 2.781, 22.04], [-4.449, 4.778, 22.035], [-6.002, 9.511, 23.173], [0.103, 5.658, 23.196], [-2.94, 7.567, 23.207]]}, "structure_relaxed_in_r2scan": {"lattice_angstrom": [[3.038, 5.808, 0.0], [-9.115, 5.808, 0.0], [1.523, -3.589, 39.804]], "species": ["Si", "Si", "Si", "Pd", "Pd", "Pd", "Pd", "Pd", "Pd", "Si", "Si", "Pd", "Pd", "Si", "Pd", "Pd", "Pd", "Pd", "O", "O", "O", "O", "O", "O", "O", "O", "Ga", "Ga", "Ga", "Ga", "Ga", "Ga", "Ga", "Ga", "O", "O", "O", "O", "O", "O", "O", "O", "Ga", "Ga", "Ga", "Ga", "Ga", "Ga", "Ga", "Ga", "O", "O", "O", "O", "O", "O", "O", "O", "O", "O", "O", "O", "O", "O", "O", "O", "Ga", "Ga", "Ga", "Ga", "Ga", "Ga", "Ga", "Ga", "O", "O", "O", "O", "O", "O", "O", "O", "Ga", "Ga", "Ga", "Ga", "Ga", "Ga", "Ga", "Ga", "O", "O", "O", "O", "O", "O", "O", "O", "O", "O", "O", "O", "O", "O", "O", "O", "Ga", "Ga", "Ga", "Ga", "Ga", "Ga", "Ga", "Ga", "O", "O", "O", "O", "O", "O", "O", "O", "Ga", "Ga", "Ga", "Ga", "Ga", "Ga", "Ga", "Ga", "O", "O", "O", "O", "O", "O", "O", "O", "O", "O", "O", "O", "O", "O", "O", "O", "Ga", "Ga", "Ga", "Ga", "Ga", "Ga", "Ga", "Ga", "O", "O", "O", "O", "O", "O", "O", "O", "Ga", "Ga", "Ga", "Ga", "Ga", "Ga", "Ga", "Ga", "O", "O", "O", "O", "O", "O", "O", "O", "Pd", "Pd", "Pd", "Pd", "Pd", "Si", "Pd", "Si", "Si", "Pd", "Pd", "Pd", "Pd", "Pd", "Pd", "Si", "Si", "Si", "Pd", "Pd", "Pd", "Pd", "Pd", "Pd", "Si", "Si", "Si", "Pd", "Pd", "Pd", "Pd", "Pd", "Pd", "Si", "Si", "Si", "Pd", "Pd", "Pd", "Pd", "Pd", "Pd", "Si", "Si", "Si", "Pd", "Pd", "Pd", "Pd", "Pd", "Pd"], "cartesian_positions_angstrom": [[-2.058, 4.262, -16.23], [0.847, 2.41, -16.202], [-5.12, 6.141, -16.185], [-3.908, 8.284, -15.939], [2.145, 4.502, -15.879], [-0.902, 6.439, -15.889], [-6.368, 7.701, -14.85], [-3.274, 5.715, -14.75], [-0.25, 3.94, -14.689], [-5.077, 9.924, -14.481], [-2.03, 8.087, -14.446], [0.217, 0.903, -14.383], [-2.724, 2.773, -14.405], [0.965, 6.129, -14.407], [-5.82, 4.662, -14.328], [-4.016, 8.105, -13.161], [-6.942, 10.127, -13.12], [-0.986, 6.428, -13.072], [-4.62, 7.45, -10.982], [-1.531, 1.693, -10.963], [-1.513, 4.216, -10.96], [-7.632, 7.513, -10.957], [-1.488, 7.443, -10.983], [-4.53, 4.196, -10.969], [1.471, 4.244, -10.928], [-4.61, 10.022, -10.888], [-3.036, 8.798, -10.84], [-6.102, 8.734, -10.723], [-3.028, 2.953, -10.745], [-0.03, 2.934, -10.719], [-4.571, 5.823, -10.072], [-7.621, 5.874, -10.061], [1.499, 5.893, -10.038], [-1.527, 5.831, -10.025], [-6.089, 5.868, -9.022], [-3.058, 5.86, -9.01], [-0.021, 0.08, -8.996], [-0.011, 5.869, -8.981], [-3.036, 8.704, -8.902], [-6.097, 8.719, -8.829], [-3.039, 2.915, -8.839], [-0.012, 2.932, -8.816], [-4.546, 8.749, -7.853], [-4.576, 2.94, -7.84], [1.509, 2.947, -7.793], [-1.534, 2.947, -7.793], [-6.082, 5.761, -7.063], [-6.079, 11.561, -7.049], [-3.054, 5.763, -7.051], [-0.009, 5.762, -7.037], [-4.556, 10.359, -6.983], [-4.572, 4.554, -6.978], [-1.533, 4.565, -6.951], [1.513, 4.56, -6.942], [-4.558, 7.158, -6.88], [-1.531, 7.159, -6.872], [-7.6, 7.148, -6.865], [-1.526, 1.345, -6.859], [-3.046, 5.97, -5.041], [-0.007, 5.972, -5.036], [-6.076, 5.968, -5.045], [0.001, 0.16, -5.04], [-3.038, 8.578, -4.931], [-3.038, 2.77, -4.931], [-6.076, 8.578, -4.931], [0.0, 2.77, -4.931], [-1.519, 7.369, -4.864], [-1.519, 1.561, -4.864], [-4.557, 7.369, -4.864], [-7.596, 7.369, -4.864], [-3.038, 4.38, -4.054], [0.0, 4.38, -4.054], [-6.076, 4.38, -4.054], [-6.076, 10.188, -4.054], [-1.519, 4.423, -3.02], [1.519, 4.423, -3.02], [-4.557, 4.423, -3.02], [-4.557, 10.231, -3.02], [-1.519, 7.234, -2.931], [-1.519, 1.426, -2.931], [-4.557, 7.234, -2.931], [-7.596, 7.234, -2.931], [0.0, 7.276, -1.897], [0.0, 1.469, -1.897], [-3.038, 7.276, -1.897], [-6.076, 7.276, -1.897], [-1.519, 4.288, -1.087], [1.519, 4.288, -1.087], [-4.557, 4.288, -1.087], [-4.557, 10.096, -1.087], [0.0, 3.079, -1.02], [-6.076, 8.886, -1.02], [-3.038, 3.079, -1.02], [-3.038, 8.886, -1.02], [0.0, 5.69, -0.913], [-6.076, 11.498, -0.913], [-3.038, 5.69, -0.913], [-6.076, 5.69, -0.913], [-1.519, 4.504, 0.913], [1.519, 4.504, 0.913], [-4.557, 4.504, 0.913], [-4.557, 10.312, 0.913], [-1.519, 7.116, 1.02], [-1.519, 1.308, 1.02], [-4.557, 7.116, 1.02], [-7.596, 7.116, 1.02], [0.0, 5.907, 1.087], [0.0, 0.099, 1.087], [-3.038, 5.907, 1.087], [-6.076, 5.907, 1.087], [-1.519, 2.918, 1.897], [1.519, 2.918, 1.897], [-4.557, 2.918, 1.897], [-4.557, 8.726, 1.897], [0.0, 2.961, 2.931], [-6.076, 8.769, 2.931], [-3.038, 2.961, 2.931], [-3.038, 8.769, 2.931], [0.0, 5.772, 3.02], [-6.076, 11.58, 3.02], [-3.038, 5.772, 3.02], [-6.076, 5.772, 3.02], [1.519, 5.814, 4.054], [-7.596, 5.814, 4.054], [-1.519, 5.814, 4.054], [-4.557, 5.814, 4.054], [0.0, 2.826, 4.864], [-6.076, 8.634, 4.864], [-3.038, 2.826, 4.864], [-3.038, 8.634, 4.864], [-7.596, 7.424, 4.931], [-4.557, 7.424, 4.931], [-1.519, 1.616, 4.931], [-1.519, 7.424, 4.931], [1.521, 4.223, 5.038], [-4.557, 10.034, 5.043], [-1.526, 4.225, 5.035], [-4.565, 4.226, 5.041], [-3.048, 3.05, 6.86], [-0.003, 3.047, 6.858], [-3.048, 8.848, 6.877], [-6.074, 8.844, 6.879], [-0.006, 5.64, 6.94], [-6.082, 11.441, 6.954], [-3.052, 5.646, 6.964], [-6.081, 5.645, 6.977], [-1.528, 4.445, 7.035], [-4.569, 4.441, 7.049], [1.515, 4.433, 7.047], [-4.561, 10.244, 7.058], [-0.014, 7.253, 7.791], [-0.008, 1.444, 7.795], [-3.056, 7.253, 7.839], [-6.065, 7.255, 7.852], [-1.532, 1.486, 8.813], [-1.519, 7.282, 8.839], [-7.614, 7.282, 8.832], [-4.554, 7.264, 8.901], [-1.528, 4.335, 8.978], [-4.575, 4.32, 9.005], [1.499, 4.349, 8.998], [-4.571, 10.134, 9.015], [-3.044, 4.329, 10.021], [-6.1, 10.17, 10.06], [-0.021, 4.388, 10.037], [-6.09, 4.309, 10.062], [-1.549, 1.442, 10.714], [-1.509, 7.267, 10.748], [-7.617, 7.238, 10.728], [-4.552, 7.301, 10.842], [-6.12, 8.524, 10.915], [-0.038, 0.206, 10.93], [-3.004, 5.946, 10.966], [-0.057, 2.747, 10.938], [-6.137, 5.946, 10.949], [-0.011, 6.007, 10.942], [-3.01, 8.508, 10.993], [-3.031, 2.726, 10.985], [-2.506, 4.779, 13.053], [0.689, 2.685, 13.102], [-5.504, 6.468, 13.137], [-4.277, 8.823, 14.304], [-1.191, 6.931, 14.388], [-0.546, 4.494, 14.393], [1.75, 5.069, 14.369], [-3.53, 6.436, 14.438], [-6.572, 8.268, 14.466], [-1.75, 2.297, 14.665], [-4.775, 4.065, 14.739], [-7.868, 6.054, 14.826], [-2.406, 4.785, 15.888], [0.64, 2.861, 15.855], [-5.41, 6.631, 15.918], [-6.624, 4.492, 16.168], [-3.559, 2.607, 16.213], [-0.65, 0.761, 16.185], [-5.945, 9.475, 16.55], [0.089, 5.61, 16.631], [-2.927, 7.624, 16.571], [-7.457, 6.785, 17.768], [-1.397, 2.765, 17.72], [-4.423, 4.704, 17.762], [-5.052, 7.536, 18.093], [1.044, 3.616, 18.077], [-2.059, 5.597, 18.099], [-3.923, 9.642, 18.446], [2.195, 5.721, 18.416], [-0.882, 7.675, 18.449], [-6.238, 9.07, 19.92], [-0.151, 5.194, 19.856], [-3.208, 7.154, 19.893], [-8.06, 5.532, 19.893], [-1.989, 1.626, 19.882], [-5.02, 3.606, 19.908], [-5.751, 6.097, 19.885], [0.328, 2.209, 19.9], [-2.678, 4.118, 19.897], [-3.894, 9.619, 21.368], [2.156, 5.722, 21.338], [-0.889, 7.688, 21.345], [-5.043, 7.503, 21.711], [0.964, 3.658, 21.701], [-2.002, 5.58, 21.685], [-7.486, 6.659, 22.063], [-1.397, 2.736, 22.047], [-4.409, 4.85, 21.999], [-5.998, 9.461, 23.152], [0.105, 5.68, 23.22], [-2.921, 7.545, 23.232]]}}], "notes_on_the_results": {"notes": ["at electron barriers under 0.31 eV the Fermi level is inside r²SCAN's own conduction band, whose electrons may hold the barrier up", "the search could add or remove atoms at the chemical potentials given, as if from a reservoir, and the interface energy includes what that gained; had the two crystals been their only source, with pure elements left over, the same cells would give 2.03 J/m², or less if those elements reacted in turn", "the valence edge is the highest level on the k-mesh, without spin–orbit coupling, so the gap and the hole barrier may be a little over this method's converged values"]}, "run_times": ["structure search with the learned potential PET-MAD, 2 runs (121 to 229 atoms): 536 to 844 s each on 16 vCPUs (Intel Xeon).", "r²SCAN relaxation, 2 runs (121 to 229 atoms): 543 to 573 s each on 16 vCPUs (AMD EPYC, Intel Xeon).", "r²SCAN single point (121 atoms): 1,279 s on 16 vCPUs (Intel Xeon).", "r²SCAN single point (229 atoms): 256 s on 60 vCPUs (AMD EPYC)."]}